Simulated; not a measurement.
{"formula": "Fe2NiGa", "space_group": "F-43m", "property": "relaxed structure and formation energy", "method": {"name": "r²SCAN", "program": "dft", "known_error": "On magnetic metals in our tests, it missed measured formation enthalpies by 0.08 eV per atom and volumes by 2% on average. Its competing phases and elements may have used any of our builds. Put on one zero, their energies agreed within 0.13 meV per atom in nine of ten, but about one magnetic run in fifty ended in another state."}, "notes": ["A learned potential took the relaxation's first steps, and DFT finished it. No distortion of lower symmetry was looked for, except any that an order of spins or orbitals brings, so the crystal may be unstable against one.", "The hull is built from a list of measured and predicted phases of these elements, in the same method. Most of those were relaxed by a learned potential and then loosely by DFT, which in a few left the potential's cell as it was.", "In our tests the cohesive energies of 22 transition metals missed by 0.4 eV per atom on average, and a compound carries its elements' errors in proportion.", "The states at the Fermi level are averaged over about 0.1 eV.", "A label such as Fe1 counts that element's sites, in the structure's order.", "The formation energy is relative to ferromagnetic bcc Fe, ferromagnetic fcc Ni and α-Ga.", "r²SCAN puts the magnetic metals Cr, Fe and Co too low in energy beside many of their compounds, so one that has been made can seem unstable, most of all where that element is among its competing phases. In our tests, the formation energies of CoSb, Co₂P, Zr₂Co, HfCo₂, FeGe, FeSi and Cr₃Si lay about 0.1 to 0.2 eV per atom above measured ones, but those of Pt's alloys with Cr or Fe (CrPt₃, FePt, FePt₃ and Fe₃Pt) lay about as far below.", "r²SCAN can give a metal moments that are too large, or that the real one lacks, and can choose the wrong order."], "values": {"formation_energy_eV_per_atom": -0.181, "energy_above_hull_meV_per_atom": 28, "cohesive_energy_eV_per_atom": 4.39, "band_gap_eV": 0.0, "states_at_fermi_level_per_eV_per_atom": 0.41, "unenhanced_sommerfeld_coefficient_mJ_per_K2_per_mol_of_atoms": 0.97, "density_g_per_cm3": 8.52, "volume_Å3_per_atom": 11.71, "magnetic_order": "ferromagnetic", "kind_of_order_is_decided_in_this_method": true, "net_moment_μB_per_formula_unit": 5.31, "dimensions_of_bonding": 3, "is_polar": false, "nearest_neighbours_Å": {"Fe–Fe": 2.48, "Fe–Ga": 2.48, "Fe–Ni": 2.48}, "neighbours": {"Fe1": "4 Fe at 2.48 Å, 4 Ga at 2.48 Å and 6 Ni at 2.86 Å", "Fe2": "4 Fe at 2.48 Å, 4 Ni at 2.48 Å and 6 Ga at 2.86 Å", "Ni": "10 Fe (4 at 2.48 and 6 at 2.86 Å) and 4 Ga at 2.48 Å", "Ga": "10 Fe (4 at 2.48 and 6 at 2.86 Å) and 4 Ni at 2.48 Å"}, "lowest_mixture_of_other_formulas": [{"formula": "Fe8Ni", "space_group": "I4/mmm", "share_of_atoms": 0.562, "formation_energy_eV_per_atom": -0.044, "structure_is_from": "Alexandria"}, {"formula": "Ni2Ga3", "space_group": "P-3m1", "share_of_atoms": 0.312, "formation_energy_eV_per_atom": -0.426, "structure_is_from": "the Materials Project"}, {"formula": "NiGa", "space_group": "P6/mmm", "share_of_atoms": 0.125, "formation_energy_eV_per_atom": -0.402, "structure_is_by_analogy": true}], "energy_above_that_mixture_meV_per_atom": 28}, "measured": ["Measured: saturation moment per atom 1.222 μB (inverse Heusler, Hg2CuTi type, SQUID magnetometry).", "Measured on GaFe2Ni (Fm-3m): volume 12.07 Å³/atom (diffraction)."], "structure": {"cell": {"a": 5.721}, "sites": [["Fe", "4a", 0, 0, 0], ["Fe", "4c", 0.25, 0.25, 0.25], ["Ni", "4b", 0.5, 0.5, 0.5], ["Ga", "4d", 0.75, 0.75, 0.75]], "relaxed_in": "r²SCAN", "before_relaxation": {"source": "a calculated one from the Open Quantum Materials Database", "space_group": "F-43m", "cell": {"a": 5.734}, "sites": [["Fe", "4a", 0, 0, 0], ["Fe", "4c", 0.25, 0.25, 0.25], ["Ni", "4b", 0.5, 0.5, 0.5], ["Ga", "4d", 0.75, 0.75, 0.75]]}}, "notes_on_the_results": {"notes": ["The NiGa in the mixture lies 41 meV per atom below a measured form, which is in space group Pm-3m (COD 1523760).", "Another structure of this formula, one from the Materials Project in space group Fm-3m, lies 220 meV per atom above the crystal.", "The relaxed crystal is itself among the listed phases, one from OQMD."]}, "run_times": {"relaxation_and_ground_state": ["The learned potential PET-OMat, first guess at the structure, which DFT may not use (4 atoms): 10 s on 4 vCPUs (Intel Xeon).", "r²SCAN single point, 17 runs: from 5 s (4 atoms, 6×6×6 k-mesh, spin-polarised) to 39 s (16 atoms, 216 k-points, spin-polarised, light settings) on 4 vCPUs, summing to 3.7 min.", "r²SCAN single point (16 atoms, 216 k-points, spin-polarised, light settings): 12 s on 16 vCPUs (AMD EPYC).", "r²SCAN relaxation (4 atoms, 9×9×9 k-mesh, spin-polarised, 5 steps): 9 s on 4 vCPUs (AMD EPYC).", "r²SCAN relaxation, 3 runs (spin-polarised): from 9 s (4 atoms, 17×17×17 k-mesh, 5 steps) to 12 s (8 atoms, 392 k-points, 6 steps) on 16 vCPUs (AMD EPYC), summing to 30 s.", "r²SCAN single point (4 atoms, 9×9×9 k-mesh, spin-polarised, light settings): 13 s on 4 vCPUs (Intel Xeon).", "r²SCAN single point with band energies (4 atoms, 17×17×17 k-mesh, bands at 145 k-points, spin-polarised): 21 s on 4 vCPUs (AMD EPYC).", "Together these used 29 vCPU-minutes."]}}